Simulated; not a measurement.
{"property": "binding of a point defect to a dislocation", "host": "SiC", "host_structure": "4H", "dislocation": "basal 90° Shockley partial", "burgers_vector": "1/3⟨1-100⟩, 1.78 Å long", "line": "⟨11-20⟩", "glide_plane": "(0001)", "core": "Si core", "form": "glide set, with the single-period reconstruction, which in r²SCAN lies 0.08 eV/Å above the lowest form found", "defect": "Cl in place of C", "series": ["Substitutes for C, and its vacancy, at the basal 90° Shockley partial (Si core; single period) in 4H-SiC, by defect", "Cl in place of C at the dislocations of 4H-SiC, by dislocation"], "definition": "The defect's energy in the perfect crystal less that at its best place found at the core, each over the same cell without it, so that a positive value means attraction. The defect is defined by the atoms added and removed, and may take any shape. The main value has the Fermi level at the middle of each method's own gap, and on each side the charge that HSE06 makes stable there, among those found. The cores' own bands keep their filling.", "cell": "A periodic cell of 896 atoms, 12.3 Å long along the line, has two straight dislocations of opposite sign, joined by a ribbon of single Shockley stacking fault. Each lies 19 Å from the nearest other, and the cell was strained to cancel its mean stress, except along the line. The two cores are chemically unlike. One dislocation takes the defect.", "method": "Plane-wave PAW DFT in our DFT code, at 0 K, with no vibrations or spin–orbit coupling. Every run has a cutoff of 330 eV (the middle of its fade, and below the program's default for many elements) and Gaussian smearing of 0.01 eV. r²SCAN relaxed the structures, at its own lattice. The values in HSE06 and a dielectric-dependent r²SCAN hybrid (15.1% exact exchange, which is 1/ε∞ in r²SCAN) are single points on those. Each supercell's energy follows our DFT code's search for lower electronic states, magnetic ones included. The reference is a perfect supercell of 896 atoms with the same length along the line. Forces are under 0.02 eV/Å, at the k-point (¼, ¼, ¼). Charged cells have Kumagai and Oba's correction, with r²SCAN's static permittivity (a mean of 10.0), and the two cells are aligned by the potential at the atoms farthest from the cores. A charge counts only where our own test finds its carriers bound to the defect, and not spread through the cell or along a core. A carrier that only a hybrid's own relaxation would trap is missed.", "search": "At the core the learned potential PET-MAD made 56 relaxations, from unlike sites and from random leaps. At each charge of the main search another learned potential relaxed 34 starts. DFT relaxed 21 structures: the lowest of those and some sites picked for their strain or bonding, and at other charges its own lowest and some with a bond opened. The perfect crystal was searched likewise, with 10 in DFT.", "known_errors": "This kind of calculation missed its small check against measurements. In Si, r²SCAN binds neutral O 44% and neutral B 90% more strongly than measured, and neutral Au 53% more weakly, though measurements average over sites. A weaker check of sites, mostly against images of nitride alloys, passed with 9 of 10: in eight cases in GaN, AlN and diamond (four from one experiment) r²SCAN puts the solute on the observed side of the core, as its size alone would, and in GaN it picks the dislocation that gathers more Al, but not the one that gathers more Mg. Binding energies in other hosts, and the charge levels, are unchecked. In 15 repeats, a cell with 1.8 times the atoms changed r²SCAN's binding by 0.025 eV (3%) on average, and by up to 0.08 eV (20%) for a charged dopant in GaAs. In 5, a longer line changed it by 0.016 eV (1%) on average. In 29 random cases, two searches from different seeds, one twice as wide and neither with exchanges of atoms, gave main values within 0.05 eV in 25. For a vacancy and an interstitial in SiC they differed by 0.6 and 0.7 eV (19 and 66%). In 6 cases the energy at some charge differed by over 0.1 eV, so the other charges and the levels are less sure. On 67 bindings in 14 semiconductors, r²SCAN in VASP differed by 0.024 eV (2%) on average, and at most by 0.18 eV (43%), for Cu in InP. That leaves out five in which VASP ended in another spin state, and those in which it gave no value. In 58 tests of r²SCAN, PBEsol and RPBE on small cells, these settings gave forces within 0.5% of those at 600 eV with the default cores.", "doubts": ["Some of these results are doubtful; see the notes after them."], "charge": {"at_the_core": 1, "in_the_perfect_crystal": 3}, "binding_energy_eV": {"r²SCAN": 2.12, "HSE06": 1.7, "dielectric-dependent r²SCAN hybrid": 1.85}, "agreement": "All find attraction. They span 0.42 eV, or 22% of their mean size.", "by_charge": {"+3": {"r²SCAN at the core": "4 Si at 2.29–2.52 Å, 0.0 μB", "r²SCAN in the perfect crystal": "4 Si at 2.28–2.41 Å, 0.0 μB", "binding_eV": {"r²SCAN": 1.48, "HSE06": 1.4}}, "+2": {"r²SCAN at the core": "4 Si at 2.30–2.54 Å, 1.0 μB", "r²SCAN in the perfect crystal": "4 Si at 2.26–2.51 Å, 1.0 μB", "binding_eV": {"r²SCAN": 1.73}}, "+1": {"r²SCAN at the core": "4 Si at 2.15–2.40 Å, 0.0 μB", "r²SCAN in the perfect crystal": "4 Si at 2.25–2.62 Å, 0.0 μB", "binding_eV": {"r²SCAN": 2.69, "HSE06": 2.63}}, "0": {"r²SCAN at the core": "4 Si at 2.29–2.76 Å, 1.0 μB, but not stable while the clean core is neutral, so the core itself may hold these carriers", "r²SCAN in the perfect crystal": "4 Si at 2.20–2.61 Å, 1.0 μB"}, "−1": {"r²SCAN at the core": "3 Si at 2.28–2.46 Å, 0.0 μB, but not stable while the clean core is neutral, so the core itself may hold these carriers", "r²SCAN in the perfect crystal": "4 Si at 2.18–2.65 Å, 0.0 μB"}, "−3": {"r²SCAN at the core": "leaves electrons in a band", "r²SCAN in the perfect crystal": "not calculated"}}, "charge_levels": {"about": "Transitions between the charges that count, in eV above the perfect crystal's valence edge, so with no shallow, hydrogen-like ones. HSE06 has only the charges that r²SCAN makes stable in or near its gap, at the core or in the crystal. The core's are given only within the window in which the clean core stays neutral, as judged by the clean array's bands and by opening a bond to trap two carriers.", "r²SCAN": {"crystal's_gap": 2.61, "in_the_perfect_crystal": {"+3/+2": 1.36, "+2/+1": 1.81, "+1/0": 2.05, "0/−1": 2.45}, "window": [0.51, 2.07], "at_the_core": {"+3/+1": 0.98}, "binding_eV_with_the_Fermi_level_at_the_window's_ends": [1.48, 2.67]}, "HSE06": {"crystal's_gap": 3.14, "in_the_perfect_crystal": {"+3/+2": 1.85, "+2/+1": 2.23, "+1/0": 2.52, "0/−1": 2.86}, "window": [0.76, 2.61], "at_the_core": {"+3/+1": 1.42}, "binding_eV_with_the_Fermi_level_at_the_window's_ends": [1.4, 2.55]}}, "by_place": {"about": "r²SCAN's binding at each unlike place that it relaxed, with the charge +1 there and in the perfect crystal. The crystal has hexagonal and cubic sites, and the reference is the lower, so a place of the other sort includes their difference.", "columns": ["x from the core's middle (Å)", "y", "the clean site's volume (% over the crystal's)", "nearest atoms", "binding (eV)"], "rows": [[1.9, 0.0, 0.5, "4 Si at 2.15–2.40 Å", 2.69], [-2.1, 0.0, -0.3, "4 Si at 2.15–2.43 Å", 2.6], [0.4, -2.3, 12.9, "4 Si at 2.34–2.53 Å", 2.26], [0.4, 5.0, -4.9, "4 Si at 2.23–2.50 Å", 0.37], [6.6, -10.2, 0.0, "4 Si at 2.26–2.62 Å", 0.07, "between the dislocations"]]}, "structures_in_r²SCAN": {"about": "Of the main states. Atoms are given in Å from the guest, with z along the line, and at the core y normal to (0001). The crystal's nearest neighbours are 1.89 Å apart. A Löwdin charge depends on its basis, and suits only a comparison of the two places.", "clean_core": {"period_ang": 3.08, "in_6.16_ang_of_line": {"rings_of_3_4_5_or_7_atoms": {"5": 2, "7": 6}, "atoms_without_their_four_usual_neighbours": {"Si bonded to 3 C and 1 Si": 4}}, "shortest_and_longest_bonds_ang": {"Si–C": [1.84, 2.02], "Si–Si": [2.39, 2.39]}, "least_and_greatest_bond_angle_deg": [95, 134]}, "at_the_core": {"ang_from_the_core's_middle": 1.9, "side": "level with its middle", "clean_site's_Voronoi_volume_percent_over_the_crystal's": 0.5, "clean_site's_neighbours": {"Si": 4}, "electron's_potential_energy_at_the_clean_site_over_the_far_atoms'_eV": 0.0, "nearest_atoms": "4 Si at 2.15–2.40 Å", "ang_off_its_site": 0.26, "host_atoms_that_moved_over_0.3_bonds": 1, "Lowdin_charge_e": 0.12, "moment_added_to_the_cell_muB": 0.0, "charge_correction_eV": 0.07, "atoms": ["Cl 0.00 0.00 0.00", "Si 2.04 0.68 0.01", "Si -0.60 -2.26 0.04", "Si -1.15 0.82 1.90", "Si -1.19 0.82 -1.92", "C 1.27 -2.59 0.03", "C 2.55 -0.07 -1.55", "C 2.58 -0.08 1.56", "C -0.02 -0.02 3.08", "C -0.74 2.57 -1.54", "C -0.72 2.59 1.58", "C 1.89 2.50 0.02", "C -0.10 -0.01 -3.14", "Si -3.10 0.68 0.08", "C -1.58 -2.43 -1.52", "C -1.57 -2.44 1.60", "Si 2.25 -1.98 -1.52", "Si 2.26 -1.98 1.57"]}, "in_the_perfect_crystal": {"nearest_atoms": "4 Si at 2.28–2.41 Å", "ang_off_its_site": 0.06, "host_atoms_that_moved_over_0.3_bonds": 1, "Lowdin_charge_e": 0.12, "moment_added_to_the_cell_muB": 0.0, "charge_correction_eV": 0.63, "atoms": ["Cl 0.00 0.00 0.00", "Si -1.07 0.82 1.84", "Si -1.07 0.82 -1.84", "Si 2.14 0.82 0.00", "Si 0.00 -2.41 0.00", "C 0.91 -2.49 1.57", "C 0.91 -2.49 -1.57", "C -1.82 -2.49 0.00", "C 0.00 0.06 3.10", "C 0.00 0.06 -3.10", "C 2.69 0.06 1.56", "C 2.69 0.06 -1.56", "C -2.69 0.06 1.55", "C -2.69 0.06 -1.55", "C -0.90 2.61 1.56", "C 1.80 2.61 0.00", "C -0.90 2.61 -1.56", "Si 0.00 3.21 0.00"]}}, "notes_on_the_results": {"doubts": ["Our DFT code warned of gap_may_close in HSE06 and the dielectric-dependent r²SCAN hybrid."]}, "run_times": ["r²SCAN relaxation of the host alone in the dipole's cell, with a search for lower electronic states, in our DFT code (896 atoms): 529 s on 32 vCPUs (AMD EPYC).", "a search of a defect's sites and shapes, with the learned potential PET-MAD, 2 runs (896 atoms): 268 to 393 s each on 16 vCPUs (AMD EPYC).", "r²SCAN relaxation of the defect in the dipole's cell, with a search for lower electronic states, in our DFT code, 21 runs (896 atoms): 35 to 154 s each on one H100.", "relaxations with a learned potential, and not DFT, 12 runs (896 atoms): 7 to 17 s each on one shared H100.", "r²SCAN relaxation of the host after the guest has left, in the dipole's cell, with a search for lower electronic states, in our DFT code, 3 runs (896 atoms): 35 to 39 s each on one H100.", "HSE06 single point of the defect in the dipole's cell, with a search for lower electronic states, in our DFT code, 4 runs (896 atoms): 61 to 63 s each on one H100.", "HSE06 single point of the host alone in the dipole's cell, with a search for lower electronic states, in our DFT code (896 atoms): 61 s on one H200.", "r²SCAN relaxation of carriers that the clean core traps, in the dipole's cell, with a search for lower electronic states, in our DFT code, 2 runs (896 atoms): 951 to 1,239 s each on 32 vCPUs (AMD EPYC).", "HSE06 single point of carriers that the clean core traps, in the dipole's cell, with a search for lower electronic states, in our DFT code (896 atoms): 58 s on one H100.", "dielectric-dependent r²SCAN hybrid single point of the defect in the dipole's cell, with a search for lower electronic states, in our DFT code (896 atoms): 772 s on one H100.", "dielectric-dependent r²SCAN hybrid single point of the host alone in the dipole's cell, with a search for lower electronic states, in our DFT code (896 atoms): 83 s on one H100.", "r²SCAN relaxation of the host alone in the perfect supercell, with a search for lower electronic states, in our DFT code (896 atoms): 455 s on 32 vCPUs (AMD EPYC).", "r²SCAN relaxation of the defect in the perfect supercell, with a search for lower electronic states, in our DFT code, 10 runs (896 atoms): 32 to 64 s each on one H100.", "HSE06 single point of the defect in the perfect supercell, with a search for lower electronic states, in our DFT code, 5 runs (896 atoms): 61 to 65 s each on one H100.", "HSE06 single point of the host alone in the perfect supercell, with a search for lower electronic states, in our DFT code (896 atoms): 61 s on one H200.", "dielectric-dependent r²SCAN hybrid single point of the defect in the perfect supercell, with a search for lower electronic states, in our DFT code (896 atoms): 84 s on one H100.", "dielectric-dependent r²SCAN hybrid single point of the host alone in the perfect supercell, with a search for lower electronic states, in our DFT code (896 atoms): 88 s on one H100."]}